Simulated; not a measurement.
{"series": "recombinative desorption, as the site changes (reaction: C₂H₅* + H* → C₂H₆(g); crystal: GaN; face: (10-10); cover of the other sites: none)", "what_changes": "the site", "about": "These values are gathered from the members' own records, and the series may have further members that aren't given here. A pair of members is compared in the methods that have both. The methods disagree on it if two put it in opposite orders, each by more than any stated margin, and it's otherwise too close to tell if one is within that margin. Signs are counted likewise. A percentage is null where the mean size is within the margin. Agreement between methods doesn't show that they're right.", "quantities": [{"quantity": "the barrier from the lowest earlier minimum on the surface to the saddle, in eV", "methods_and_checks": ["Plane-wave PAW DFT on slabs in the DFT code, with no zero-point terms. A learned potential proposed the structures, r²SCAN+rVV10 converged them, and any other method is a single point on those. This sort of step missed our check against measurements. Against 6 measured barriers to the desorption of H₂ from Si, Ge and diamond, and of HCl and HBr from Ge, with zero-point terms added and the lowest of our mechanisms for each, r²SCAN+rVV10 was off by 0.33 eV on average (15% of their mean size), and too high in 4. On the same structures the error was 0.34 eV (15%) in HSE06-D3(BJ), 0.43 eV (19%) in rev-vdW-DF2, 0.49 eV (21%) in RPBE. Of 8 differences over 0.3 eV between those cases, r²SCAN+rVV10 had the right sign in 8, and was off by 0.63 eV (39%) on average. Most of the references rest on desorption peaks with an assumed prefactor, and are uncertain by about 15%. The largest misses, on diamond, are each for one mechanism. RPBE has no dispersion term, so can put a state that dispersion binds, as it does a large adsorbed molecule, far too high. The methods' agreement is therefore also counted without it."], "members": [{"member": "at two bonded surface atoms (Ga–C₂H₅ and N–H)", "r²SCAN+rVV10": 2.39, "HSE06-D3(BJ)": 2.45, "rev-vdW-DF2": 2.33, "RPBE": 2.34, "ωB97M-V": 2.61}, {"member": "at two top atoms that face each other across a trough (Ga–C₂H₅ and N–H)", "r²SCAN+rVV10": 1.47, "HSE06-D3(BJ)": 1.54, "rev-vdW-DF2": 1.4, "RPBE": 1.54, "ωB97M-V": 1.69}], "agreement": {"margin": 0.03, "all methods but RPBE": {"on_each_member's_sign": {"agree": 2, "disagree": 0}, "on_each_pair's_order": {"agree": 1, "disagree": 0}}, "all methods": {"on_each_member's_sign": {"agree": 2, "disagree": 0}, "on_each_pair's_order": {"agree": 1, "disagree": 0}}, "HSE06-D3(BJ) against r²SCAN+rVV10": {"on_each_member's_sign": {"agree": 2, "disagree": 0}, "on_each_pair's_order": {"agree": 1, "disagree": 0}, "mean_difference": 0.065, "mean_absolute_difference_as_percent_of_the_mean_size": 3.4, "mean_absolute_difference_in_changes_between_members_as_percent_of_their_mean_size": 1.1}, "rev-vdW-DF2 against r²SCAN+rVV10": {"on_each_member's_sign": {"agree": 2, "disagree": 0}, "on_each_pair's_order": {"agree": 1, "disagree": 0}, "mean_difference": -0.065, "mean_absolute_difference_as_percent_of_the_mean_size": 3.4, "mean_absolute_difference_in_changes_between_members_as_percent_of_their_mean_size": 1.1}, "ωB97M-V against r²SCAN+rVV10": {"on_each_member's_sign": {"agree": 2, "disagree": 0}, "on_each_pair's_order": {"agree": 1, "disagree": 0}, "mean_difference": 0.22, "mean_absolute_difference_as_percent_of_the_mean_size": 11.4, "mean_absolute_difference_in_changes_between_members_as_percent_of_their_mean_size": 0.0}, "RPBE against r²SCAN+rVV10": {"on_each_member's_sign": {"agree": 2, "disagree": 0}, "on_each_pair's_order": {"agree": 1, "disagree": 0}, "mean_difference": 0.01, "mean_absolute_difference_as_percent_of_the_mean_size": 3.1, "mean_absolute_difference_in_changes_between_members_as_percent_of_their_mean_size": 13.0}}}, {"quantity": "the largest rise on the whole way from the reactants to the products, any desorption included, in eV", "methods_and_checks": ["Plane-wave PAW DFT on slabs in the DFT code, with no zero-point terms. A learned potential proposed the structures, r²SCAN+rVV10 converged them, and any other method is a single point on those. This sort of step missed our check against measurements. Against 6 measured barriers to the desorption of H₂ from Si, Ge and diamond, and of HCl and HBr from Ge, with zero-point terms added and the lowest of our mechanisms for each, r²SCAN+rVV10 was off by 0.33 eV on average (15% of their mean size), and too high in 4. On the same structures the error was 0.34 eV (15%) in HSE06-D3(BJ), 0.43 eV (19%) in rev-vdW-DF2, 0.49 eV (21%) in RPBE. Of 8 differences over 0.3 eV between those cases, r²SCAN+rVV10 had the right sign in 8, and was off by 0.63 eV (39%) on average. Most of the references rest on desorption peaks with an assumed prefactor, and are uncertain by about 15%. The largest misses, on diamond, are each for one mechanism. RPBE has no dispersion term, so can put a state that dispersion binds, as it does a large adsorbed molecule, far too high. The methods' agreement is therefore also counted without it."], "members": [{"member": "at two bonded surface atoms (Ga–C₂H₅ and N–H)", "r²SCAN+rVV10": 2.39, "HSE06-D3(BJ)": 2.45, "rev-vdW-DF2": 2.33, "RPBE": 2.34, "ωB97M-V": 2.61}, {"member": "at two top atoms that face each other across a trough (Ga–C₂H₅ and N–H)", "r²SCAN+rVV10": 1.47, "HSE06-D3(BJ)": 1.54, "rev-vdW-DF2": 1.4, "RPBE": 1.54, "ωB97M-V": 1.69}], "agreement": {"margin": 0.03, "all methods but RPBE": {"on_each_member's_sign": {"agree": 2, "disagree": 0}, "on_each_pair's_order": {"agree": 1, "disagree": 0}}, "all methods": {"on_each_member's_sign": {"agree": 2, "disagree": 0}, "on_each_pair's_order": {"agree": 1, "disagree": 0}}, "HSE06-D3(BJ) against r²SCAN+rVV10": {"on_each_member's_sign": {"agree": 2, "disagree": 0}, "on_each_pair's_order": {"agree": 1, "disagree": 0}, "mean_difference": 0.065, "mean_absolute_difference_as_percent_of_the_mean_size": 3.4, "mean_absolute_difference_in_changes_between_members_as_percent_of_their_mean_size": 1.1}, "rev-vdW-DF2 against r²SCAN+rVV10": {"on_each_member's_sign": {"agree": 2, "disagree": 0}, "on_each_pair's_order": {"agree": 1, "disagree": 0}, "mean_difference": -0.065, "mean_absolute_difference_as_percent_of_the_mean_size": 3.4, "mean_absolute_difference_in_changes_between_members_as_percent_of_their_mean_size": 1.1}, "ωB97M-V against r²SCAN+rVV10": {"on_each_member's_sign": {"agree": 2, "disagree": 0}, "on_each_pair's_order": {"agree": 1, "disagree": 0}, "mean_difference": 0.22, "mean_absolute_difference_as_percent_of_the_mean_size": 11.4, "mean_absolute_difference_in_changes_between_members_as_percent_of_their_mean_size": 0.0}, "RPBE against r²SCAN+rVV10": {"on_each_member's_sign": {"agree": 2, "disagree": 0}, "on_each_pair's_order": {"agree": 1, "disagree": 0}, "mean_difference": 0.01, "mean_absolute_difference_as_percent_of_the_mean_size": 3.1, "mean_absolute_difference_in_changes_between_members_as_percent_of_their_mean_size": 13.0}}}, {"quantity": "the reaction energy, in eV", "methods_and_checks": ["Plane-wave PAW DFT on slabs in the DFT code, with no zero-point terms. A learned potential proposed the structures, r²SCAN+rVV10 converged them, and any other method is a single point on those. This sort of step missed our check against measurements. Against 6 measured barriers to the desorption of H₂ from Si, Ge and diamond, and of HCl and HBr from Ge, with zero-point terms added and the lowest of our mechanisms for each, r²SCAN+rVV10 was off by 0.33 eV on average (15% of their mean size), and too high in 4. On the same structures the error was 0.34 eV (15%) in HSE06-D3(BJ), 0.43 eV (19%) in rev-vdW-DF2, 0.49 eV (21%) in RPBE. Of 8 differences over 0.3 eV between those cases, r²SCAN+rVV10 had the right sign in 8, and was off by 0.63 eV (39%) on average. Most of the references rest on desorption peaks with an assumed prefactor, and are uncertain by about 15%. The largest misses, on diamond, are each for one mechanism. RPBE has no dispersion term, so can put a state that dispersion binds, as it does a large adsorbed molecule, far too high. The methods' agreement is therefore also counted without it."], "members": [{"member": "at two bonded surface atoms (Ga–C₂H₅ and N–H)", "r²SCAN+rVV10": 1.75, "HSE06-D3(BJ)": 1.84, "rev-vdW-DF2": 1.57, "RPBE": 0.96, "ωB97M-V": 1.85}, {"member": "at two top atoms that face each other across a trough (Ga–C₂H₅ and N–H)", "r²SCAN+rVV10": 1.11, "HSE06-D3(BJ)": 1.19, "rev-vdW-DF2": 0.97, "RPBE": 0.47, "ωB97M-V": 1.18}], "agreement": {"margin": 0.03, "all methods but RPBE": {"on_each_member's_sign": {"agree": 2, "disagree": 0}, "on_each_pair's_order": {"agree": 1, "disagree": 0}}, "all methods": {"on_each_member's_sign": {"agree": 2, "disagree": 0}, "on_each_pair's_order": {"agree": 1, "disagree": 0}}, "HSE06-D3(BJ) against r²SCAN+rVV10": {"on_each_member's_sign": {"agree": 2, "disagree": 0}, "on_each_pair's_order": {"agree": 1, "disagree": 0}, "mean_difference": 0.085, "mean_absolute_difference_as_percent_of_the_mean_size": 5.9, "mean_absolute_difference_in_changes_between_members_as_percent_of_their_mean_size": 1.6}, "rev-vdW-DF2 against r²SCAN+rVV10": {"on_each_member's_sign": {"agree": 2, "disagree": 0}, "on_each_pair's_order": {"agree": 1, "disagree": 0}, "mean_difference": -0.16, "mean_absolute_difference_as_percent_of_the_mean_size": 11.2, "mean_absolute_difference_in_changes_between_members_as_percent_of_their_mean_size": 6.2}, "ωB97M-V against r²SCAN+rVV10": {"on_each_member's_sign": {"agree": 2, "disagree": 0}, "on_each_pair's_order": {"agree": 1, "disagree": 0}, "mean_difference": 0.085, "mean_absolute_difference_as_percent_of_the_mean_size": 5.9, "mean_absolute_difference_in_changes_between_members_as_percent_of_their_mean_size": 4.7}, "RPBE against r²SCAN+rVV10": {"on_each_member's_sign": {"agree": 2, "disagree": 0}, "on_each_pair's_order": {"agree": 1, "disagree": 0}, "mean_difference": -0.715, "mean_absolute_difference_as_percent_of_the_mean_size": 50.0, "mean_absolute_difference_in_changes_between_members_as_percent_of_their_mean_size": 23.4}}}]}